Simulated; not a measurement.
{"formula": "BaLaAgSi3", "space_group": "Fmmm", "property": "electric field gradients and quadrupole couplings", "method": {"name": "r²SCAN", "program": "dft", "known_error": "In our tests on 74 crystals, 83 quadrupole couplings of various elements lay typically 10% from the measured ones, and within 25% four times in five, though small ones can be far off."}, "notes": ["The gradients are for atoms at rest. Vzz is the tensor's principal value of largest size. A coupling is the size of eQVzz/h, for the isotope's tabulated quadrupole moment Q (Stone, IAEA, INDC(NDS)-0833, 2021). A site's number counts its element's sites in the structure's order."], "caution": "Some of these results are doubtful; see the notes after them.", "values": {"sites": {"Ba": {"Vzz_1e21_V_per_m2": 5.95, "asymmetry": 0.2, "isotope": "137Ba", "quadrupole_coupling_size_MHz": 33.9, "highest_NQR_line_MHz": 17.1}, "La": {"Vzz_1e21_V_per_m2": 1.43, "asymmetry": 0.14, "Vzz_axis": "along c", "isotope": "139La", "quadrupole_coupling_size_MHz": 7.13, "highest_NQR_line_MHz": 1.53}, "Ag": {"Vzz_1e21_V_per_m2": 16.2, "asymmetry": 0.12}, "Si1": {"Vzz_1e21_V_per_m2": 1.85, "asymmetry": 0.8}, "Si2": {"Vzz_1e21_V_per_m2": 1.63, "asymmetry": 0.06}}}, "structure": {"cell": {"a": 8.46, "b": 9.279, "c": 14.944}, "sites": [["Ba", "8f", 0.25, 0.25, 0.25], ["La", "8h", 0, 0.2395, 0], ["Ag", "8i", 0, 0, 0.3354], ["Si", "8i", 0, 0, 0.1568], ["Si", "16n", 0.2446, 0, 0.0782]], "relaxed_in": "r²SCAN", "starting_structure": "a guess, made by putting other elements into a known structure and scaling its cell"}, "ground_state": {"method": "r²SCAN", "program": "dft", "energy_above_hull_meV_per_atom": 26, "magnetic_order": "none"}, "notes_on_the_results": {"notes": ["At Ba, Ag, Si1 and Si2, a coarser mesh of k-points may change the gradient by up to a quarter, or by 0.04 × 10²¹ V/m² where it is small.", "Where the asymmetry is near 1, Vzz's sign and axis say little."]}, "run_times": {"this_property": ["r²SCAN single point with electric field gradients (12 atoms, 720 k-points): 18 s on 16 vCPUs (AMD EPYC).", "r²SCAN single point with electric field gradients (12 atoms, 288 k-points): 22 s on 4 vCPUs (AMD EPYC).", "Together these used 6.3 vCPU-minutes."]}}